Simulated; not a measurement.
{"formula": "Ru", "space_group": "P6_3/mmc", "property": "sound speeds, the Debye temperature, and rough estimates of the thermal conductivity", "method": {"name": "Christoffel's equation for sound, starting from the crystal as relaxed in r²SCAN+D3", "program": "dft", "run_in": "r²SCAN+D3", "by_quantity": ["Debye temperature, longitudinal speed of sound, transverse speed of sound: r²SCAN+D3, from the elastic constants"], "in_general": "The elastic constants, from strained cells in the ground state's own method, give the speeds and the Debye temperature. Cahill's model gives the conductivity of a glass, and Slack's formula a rough one for the crystal, with no scattering calculated and the anharmonicity guessed from Poisson's ratio. In our test on 51 measured crystals, with r²SCAN's elastic constants, Slack's was typically off by a factor of 2.6, either way. The ground state's own program gives the stresses. Our own scripts fit the elastic constants to them, and apply the published formulas."}, "structure": {"cell": {"a": 2.694, "c": 4.249}, "sites": [["Ru", "2c", "1/3", "2/3", 0.25]], "relaxed_in": "r²SCAN+D3", "starting_structure": "a measured one from the Crystallography Open Database"}, "values": {"longitudinal_sound_speed_of_a_polycrystal_in_km/s": 7.13, "shear_sound_speed_of_a_polycrystal_in_km/s": 4.15, "Debye_mean_of_the_sound_speeds_in_km/s": 4.6, "highest_sound_speed_in_any_direction_in_km/s": 7.54, "lowest_sound_speed_in_any_direction_in_km/s": 4.04, "acoustic_impedance_of_a_polycrystal_in_MRayl": 89.6, "Debye_temperature_from_the_elastic_constants_in_K": 577, "least_lattice_thermal_conductivity_at_300_K_by_Cahill's_model_in_W/(m_K)": 1.23, "lattice_thermal_conductivity_at_300_K_by_Slack's_formula_in_W/(m_K)": null}, "notes_on_the_results": {"notes": ["Sound, from the elastic constants by the DFT code's r²SCAN+D3: in a polycrystal 7.13 km/s lengthwise and 4.15 in shear, from a bulk modulus of 351 GPa, a shear modulus of 216 GPa and a density of 12.57 g/cm³. Its acoustic impedance is 89.6 MRayl.", "The three waves' speeds in km/s are 7.09, 4.11 and 4.04 along a; 7.54, 4.04 and 4.04 along c. Over all directions they range from 4.04 to 7.54.", "Debye temperature: 577 K, from a mean speed of 4.60 km/s, which is over the single crystal's directions and weights the slowest waves most.", "Cahill's model gives 1.23 W/(m K) at 300 K for the conductivity that its lattice would have as a glass, which is roughly the least that it could have.", "In r²SCAN+D3 it is a metal, whose electrons carry and scatter heat, so Slack's estimate is left out."]}, "run_times": {"this_calculation": ["r²SCAN+D3 relaxation in a fixed cell for the elastic constants, 4 runs (2 atoms, 17,100 k-points): from 5 s (1 step) to 46 s (3 steps) on 16 vCPUs, summing to 82 s."]}}